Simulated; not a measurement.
{"film": "amorphous In–Ga–Zn oxide (In:Ga:Zn = 1:1:2)", "defect": "one added H", "method": "Plane-wave PAW DFT in VASP 6.6.1, with the potentials In_d, Ga_d_GW, Zn, O and H, at 450 eV, in a periodic amorphous cell of about 72 metal atoms, made self-consistent at the one k-point (¼, ¼, ¼). Each run begins with a rough one in PBEsol, which in a charged cell gives a BRMIX warning, as it starts from neutral atoms. Every run is a single point at a structure that r²SCAN relaxed in our DFT code, in a cell that a learned potential had quenched. A defect's structure is a minimum from a search about one site. It needn't be the lowest there, nor its charge the stable one. The cell has one defect for about 100 O, and a uniform background cancels any charge. Its O are matched to the perfect film's by the least movement, which also names any vacant site, and a distance from the defect is from the nearest of that site and its H. r²SCAN and LAK are meta-GGAs, and HSE06 is a screened hybrid. A quadrupole coupling, as NMR sees it, is C_Q = eQV_zz/h, where V_zz is the largest principal value in size of the electric field gradient at the nucleus, with the atoms at rest and no spin. η is that tensor's asymmetry, from 0 to 1, and near 1 the sign of C_Q means little. Q is 2.85783 for ²H, −25.58 for ¹⁷O, 772 for ¹¹⁵In, 107 for ⁷¹Ga and 122 for ⁶⁷Zn, in mb (Pyykkö, Mol. Phys. 116, 1328, 2018), the last good to 8%. The cores are frozen, so their polarisation is left out. The atoms described are any H, any hydroxyl's O, the nearest metal to any H on metal and, where electrons are trapped, the nearby metal or pair of metals whose spheres gain most s electrons in r²SCAN. Beside an H, those must also match the metals that hold the electrons in our DFT code. If that leaves no O or no metal, the most changed one is added, which is that within 4 Å whose 1s level the defect moves most, up or down. In, Ga and Zn count as bonded to O within 2.65, 2.35 and 2.5 Å, and to H within 2.45, 2.2 and 2.25, and H to O within 1.3.", "film's_making": "The film is modelled by 8 cubic, periodic and stoichiometric cells of 162 atoms, with no surface and no hydrogen of their own. A learned potential cooled each from a melt, at 30 K/ps from 1,900 to 700 K, at no pressure. Most compositions were cooled more slowly, but those like this one then tend to crystallise. r²SCAN relaxed the cells to zero pressure, though a cube keeps a shear stress of about 1 GPa, and aged them: it put a vacancy (neutral, and +2) or a proton at each O, or a hydride beside each metal atom, relaxed, undid that and relaxed again, and kept any form that was over 0.04 eV lower with no O–O or metal–metal bond. A wider search can still find lower ones. A sputtered or ALD film isn't made so, and its structure may differ.", "known_errors": "Against PySCF's r²SCAN with all electrons in 11 small molecules, the gradients at In, Ga and Zn were on average 10 to 12% too small with the usual potentials, and 2 to 4% with semicore ones, which free the next s and p shells. With either they were about 4% too small at O, and 3% too large at H. In four cells of amorphous InGaZnO₄, semicore potentials raised In's by 10%, Ga's by 9% and Zn's by 4%. No value here is corrected for that. In five defects' cells with the usual potentials, a cutoff of 600 eV or four k-points moved an element's in r²SCAN by under 1% on average. No larger cell was tried, and no second code has repeated a film.", "lab_check": "Against seven measured couplings of Zn, Ga and O in crystalline oxides and hydroxides, r²SCAN's median miss was 20%, which misses our bar of 15%, LAK's 20% and HSE06's 18%. r²SCAN's were 20 to 26% too small at three Ga, 43% at the one Zn, and up to 17% too large at three O. With semicore potentials, which we tried afterwards, its median miss was 18%. We found none at In or H, or in a film.", "series": "Quadrupole couplings: added H atoms in amorphous In–Ga–Zn oxide (In:Ga:Zn = 1:1:2)", "cell": {"name": "cell 5, site 118, from a search of the whole cell", "atoms_with_no_defect": "In18 Ga18 Zn36 O90", "side_Å": 12.83, "film's_density_g/cm³": 5.67}, "charge": "−1", "hydrogen_is": "a hydroxyl", "atoms_within_4_Å_of_the_defect_or_described_below,_by_their_numbers_in_this_cell,_xyz_in_Å": "H 162: 0.00 0.00 0.00; O 123: -0.42 0.79 -0.44; O 132: 1.01 -1.25 0.47; Ga 20: 0.19 0.56 -2.19; Zn 41: -1.28 1.83 0.96; O 117: 1.99 0.33 -1.98; O 128: -0.48 -1.22 -2.55; In 0: 2.48 1.22 1.10; Ga 24: 0.38 -2.80 1.15; O 89: -1.38 0.67 2.65; In 5: 2.64 -1.34 -0.80; O 118: 0.96 2.26 2.13; Ga 26: -1.63 -1.12 2.82; O 134: -2.79 -1.45 1.40; O 121: -0.95 -3.35 -0.04; Zn 60: -0.08 -3.04 -1.73; O 112: -0.30 -2.43 2.83; O 90: -3.27 1.73 0.84; O 129: 2.54 0.04 2.90; Ga 33: -2.68 -2.79 0.16; O 102: -0.38 1.72 -3.49", "about_this_form": ["Unlike most, this form came from a search of the whole cell, and its H lies within 3.5 Å of the site.", "In r²SCAN this form's highest filled level lies over the conduction edge or within 0.3 eV of it, so in a larger cell the band may take its electrons.", "Its H is bonded as at charge +1, and metals nearby trap the two further electrons. Except in Ga-rich films with no In, such forms nearly always lie over their site's form at +1 in HSE06, even with the Fermi level at the conduction edge."], "nuclei": [{"nucleus": "²H of atom 162", "is": "a hydroxyl's H", "neighbours_(and_how_many_O_each_metal_has)": "nearest O at 1.002 and 1.67 Å; its O has Ga at 1.87 Å (4 O), Zn at 1.94 Å (4 O)", "C_Q_MHz": {"r²SCAN": 0.187, "LAK": 0.185, "HSE06": 0.187}, "η": {"r²SCAN": 0.15, "LAK": 0.15, "HSE06": 0.15}}, {"nucleus": "¹⁷O of atom 123", "is": "a hydroxyl's O", "neighbours_(and_how_many_O_each_metal_has)": "Ga at 1.87 Å (4 O), Zn at 1.94 Å (4 O); H at 1.002 Å", "from_the_defect_Å": 1.0, "in_the_perfect_film": "Ga at 1.83 Å (4 O), Zn at 1.89 Å (4 O), In at 2.14 Å (5 O)", "moved_from_there_Å": 0.48, "in_the_perfect_film_in_r²SCAN": {"C_Q_MHz": 5.44, "η": 0.63}, "C_Q_MHz": {"r²SCAN": 7.12, "LAK": 6.84, "HSE06": 7.3}, "η": {"r²SCAN": 0.34, "LAK": 0.45, "HSE06": 0.32}}, {"nucleus": "¹¹⁵In of atom 0", "is": "a metal with a share of the trapped electrons", "neighbours": "O at 2.11 and 2.16 Å; nearest metal Ga at 3.18 Å", "from_the_defect_Å": 2.97, "in_the_perfect_film": "O at 2.05, 2.09, 2.11, 2.14 and 2.20 Å; nearest metal Zn at 2.95 Å", "moved_from_there_Å": 1.58, "s_electrons_gained_in_r²SCAN": 0.35, "in_the_perfect_film_in_r²SCAN": {"C_Q_MHz": 390, "η": 0.23}, "C_Q_MHz": {"r²SCAN": 424, "LAK": 420, "HSE06": 438}, "η": {"r²SCAN": 0.92, "LAK": 0.95, "HSE06": 0.95}}], "other_atoms_within_4_Å": {"columns": "the atom (and its neighbours), its distance from the defect in Å, C_Q in MHz in the perfect film in r²SCAN, the same here in r²SCAN, LAK and HSE06, and η here in r²SCAN", "rows": ["O 132 (InGa, was In2Ga) 1.67 5.40 4.46 4.16 4.65 0.74", "Ga 20 (4 O) 2.27 14.8 15.0 15.1 15.8 0.82", "Zn 41 (4 O) 2.43 -29.4 11.6 11.8 11.6 0.79", "O 117 (InGaZn) 2.83 4.50 5.25 4.96 5.51 0.76", "O 128 (GaZn3) 2.86 -3.08 -2.84 -2.67 -2.97 0.87", "Ga 24 (4 O) 3.05 -7.3 -13.7 -13.8 -14.5 0.91", "O 89 (InGaZn2) 3.06 -3.00 -3.06 -2.83 -3.22 0.63", "In 5 (5 O) 3.07 -188 -221 -220 -233 0.81", "O 118 (InGaZn) 3.25 4.12 4.32 4.04 4.40 0.28", "Ga 26 (4 O) 3.44 -9.4 13.9 13.9 14.5 0.88", "O 134 (Ga2Zn) 3.45 5.60 5.43 5.01 5.67 0.56", "O 121 (Ga2Zn) 3.48 4.73 4.63 4.32 4.79 0.43", "Zn 60 (4 O) 3.50 -14.5 -14.3 -14.5 -14.7 0.56", "O 112 (Ga2Zn2) 3.74 2.99 3.17 2.94 3.36 0.80", "O 90 (InZn3) 3.79 2.39 2.55 2.30 2.67 0.47", "O 129 (InGaZn) 3.85 4.50 3.86 3.50 4.05 0.65", "Ga 33 (4 O) 3.87 8.0 8.9 8.8 9.3 0.71", "O 102 (In2Ga) 3.91 5.73 5.70 5.26 6.00 0.64"]}, "run_times": ["r²SCAN ground state, with core levels and field gradients, in VASP, 2 runs (162 to 163 atoms): 559 to 692 s each on 16 vCPUs (AMD EPYC, Intel Xeon).", "LAK ground state, with core levels and field gradients, in VASP (163 atoms): 635 s on 16 vCPUs (Intel Xeon).", "HSE06 ground state, with core levels and field gradients, in VASP (163 atoms): 6,533 s on 16 vCPUs (AMD EPYC)."]}